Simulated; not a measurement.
{"formula": "In2SiF6", "space_group": "P6_3mc", "property": "spin–orbit splittings at the band edges", "method": {"name": "r²SCAN with spin–orbit coupling", "program": "dft", "known_error": "In our tests on 11 semiconductors with no atom heavier than tellurium, r²SCAN's split-off energies were typically 5% under the measured ones (in Carrier and Wei, arXiv:cond-mat/0403409), while its gaps are usually too narrow, and its spin splittings have had only one test against measurement (Sakano et al., arXiv:1205.3005)."}, "notes": ["The bands, and so the gap, were made self-consistent with spin–orbit coupling, with no atom moved.", "Coordinates of k are in the reciprocal axes of the conventional cell.", "The remaining notes are on the crystal's structure and ground state.", "The gap of a halide in r²SCAN is typically 25 to 35% too narrow, by our tests."], "caution": "The crystal's structure or ground state is in some doubt; see the notes after the results.", "structure": {"cell": {"a": 5.815, "c": 9.803}, "sites": [["In", "2a", 0, 0, 0], ["In", "2b", "1/3", "2/3", 0.216], ["Si", "2b", "1/3", "2/3", 0.8197], ["F", "6c", 0.1946, 0.8054, 0.7213], ["F", "6c", 0.4715, 0.5285, 0.9197]], "relaxed_in": "r²SCAN", "starting_structure": "a calculated one from the Open Quantum Materials Database"}, "values": {"r²SCAN_gap_without_the_coupling_eV": 4.01, "r²SCAN_gap_with_the_coupling_eV": 3.98, "valence_top_at": "near k = (0.41, 0.14, 0)", "conduction_bottom_at": "near k = (0.46, 0, 0)", "valence_spin_splitting_meV": 2, "valence_spin_splitting_coefficient_α_eV_Å": "under 0.05", "conduction_spin_splitting_meV": 13, "conduction_spin_splitting_coefficient_α_eV_Å": 0.13}, "ground_state": {"method": "r²SCAN", "program": "dft", "energy_above_hull_meV_per_atom": 22, "magnetic_order": "none"}, "notes_on_the_results": {"notes": ["Without the coupling, neither edge is a threefold level that lies clear of the other bands, so no split-off energy is given.", "Spins at the valence edge: the band's two branches lie 2.2 meV apart. The edge lies 0.150 Å⁻¹ from M, where time reversal makes them meet, and 1.3 meV higher than the band there. Near M they have no splitting that is linear in k, or one with a coefficient under 0.05 eV Å. The fit gives about 0.021, which is too small to be resolved here.", "Spins at the conduction edge: the band's two branches lie 13 meV apart. The edge lies 0.052 Å⁻¹ from M, where time reversal makes them meet, and 3.6 meV lower than the band there. Near M they part by 2αk, with a linear coefficient α of 0.13 eV Å along [2 1 0] and next to nothing across it. The spins keep mostly to one axis, along [0 1 0]. Their component along it makes up 100% of their squared length, with each direction of k weighted by its splitting squared. The points that are equivalent to it, or nearly, have other axes, and over them all the share is 50%. Rashba's pattern makes up 47% of the spins' squared length, with the same weights.", "The remaining notes are on the crystal's structure and ground state.", "The crystal lies 22 meV per atom above another structure of this formula, one built by analogy with a form of In₂TiF₆, in space group Fmmm."]}, "run_times": {"this_property": ["r²SCAN+SOC single point with band energies (18 atoms, 48 k-points, with a search for the band edges over many further k-points): 67 s on 16 vCPUs (Intel Xeon)."]}}